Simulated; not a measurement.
{"formula": "AuTaF6", "space_group": "R-3", "property": "band gap under pressure", "method": {"name": "r²SCAN, from cells of slightly less and more volume with the shape and atoms relaxed, at 0 K", "program": "dft", "known_error": "In our tests of r²SCAN on nine mostly stiff crystals without moments, the gap's dE/d ln V was on average 1.0 eV from the measured one and its dE/dP 7 meV per GPa, though a soft crystal's error per GPa can be many times that."}, "notes": ["The slopes leave out spin–orbit coupling, which can change them.", "The remaining notes are on the crystal's structure and ground state.", "In our tests on compounds of Rh, Ir, Pd, Pt or Au with oxygen or a halogen, the gap in r²SCAN was typically 30 to 50% narrower than HSE06's, which may itself be too wide.", "With spin–orbit coupling a gap in r²SCAN is usually too narrow, so it needn't be nearer the real one than the gap without."], "caution": "Some of these results are doubtful; see the notes after them.", "values": {"gap_slope_with_pressure_meV_per_GPa": -40.7, "gap_slope_with_log_volume_eV": 0.59, "least_direct_gap_slope_with_log_volume_eV": 0.6, "hydrostatic_bulk_modulus_GPa": 14.5}, "structure": {"cell": {"a": 5.107, "c": 17.335}, "sites": [["Au", "3a", 0, 0, 0], ["Ta", "3b", 0, 0, 0.5], ["F", "18f", 0.0084, 0.3076, 0.5644]], "relaxed_in": "r²SCAN", "starting_structure": "a calculated one from the Alexandria database"}, "ground_state": {"method": "r²SCAN", "program": "dft", "energy_above_hull_meV_per_atom": 104, "band_gap_eV": 2.19, "band_gap_with_spin_orbit_eV": 1.8, "magnetic_order": "none"}, "notes_on_the_results": {"notes": ["With 2% less and more volume (steps of 0.02 in ln V), and the shape and atoms relaxed, the pressure changes by +0.33 and −0.26 GPa, which is a bulk modulus of 14.5 GPa. Each 1% of volume changes a by 0.52% and c by −0.05%.", "The r²SCAN gap changes by −11 meV when squeezed and by +12 meV when stretched, so dE/d ln V is 0.59 eV and dE/dP is −40.7 meV per GPa.", "The least direct gap changes by −11 meV when squeezed and by +13 meV when stretched, so its dE/d ln V is 0.60 eV and its dE/dP is −41.1 meV per GPa.", "In this method a strain lowers the structure's energy, so it is mechanically unstable, and these results are for it with its symmetry kept.", "A slope of under 1 eV in the volume is within the method's error, so even its sign is unsure.", "The remaining notes are on the crystal's structure and ground state.", "Another structure of this formula, one built by analogy with a form of AgTaF₆, in space group P4_2/mcm, lies 6 meV per atom below the crystal."]}, "run_times": {"this_property": ["r²SCAN relaxation in a fixed cell, 7 runs (8 atoms, 320 k-points): from 5 s to 8 s (both of those: 4 steps) on 16 vCPUs, summing to 46 s.", "r²SCAN single point with band energies, 3 runs (8 atoms, 81 k-points, bands at 51 k-points): 8 s each on 4 vCPUs (AMD EPYC), summing to 24 s.", "Together these used 14 vCPU-minutes."]}}